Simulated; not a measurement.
{"formula": "KTb2CuS4", "space_group": "Cmcm", "property": "infrared spectrum", "method": {"name": "r²SCAN, from the harmonic vibrations at Γ and the Born charges", "program": "our DFT code", "known_error": "In our tests of r²SCAN on 200 measured infrared and Raman lines of 41 crystals, half of the frequencies were within 1.6% and nine in ten within 7%, soft ones worst, but no intensity was compared with a measurement; none of those tests used our PAW files with 4f in the core."}, "notes": ["By symmetry, the optical modes are 7Ag + 5B1g + 2B2g + 7B3g, seen in Raman spectra alone; 8B1u + 8B2u + 5B3u, seen in infrared spectra alone; and 3Au, seen in neither.", "Only a few kinds of bond are examined in naming a mode's motion, so it may also stretch others.", "The lines are at their harmonic, transverse frequencies. Stability away from Γ wasn't calculated. Intensities are areas, averaged over directions and for a mole of the formula as it's written. A relative one has the largest as 100, and is null where symmetry forbids the line. Brackets give the direction of the field that is absorbed. Only the main shares of the kinetic energy are given.", "The remaining notes are on the crystal's structure and ground state.", "Tb is calculated as trivalent, with its 4f electrons held in the core, so their moment and levels are left out. Its PAW file is pslibrary's, regenerated with an added f projector that was set by agreement with VASP.", "r²SCAN puts Cu's and Ag's filled d levels too high, so such a compound's gap is typically 0.6 to 1.1 eV too narrow, and can close."], "structure": {"cell": {"a": 3.96, "b": 13.501, "c": 13.713}, "sites": [["K", "4c", 0, 0.1085, 0.25], ["Tb", "8f", 0, 0.3655, 0.0628], ["Cu", "4c", 0, 0.8369, 0.25], ["S", "4a", 0, 0, 0], ["S", "4c", 0, 0.4303, 0.25], ["S", "8f", 0, 0.2632, 0.6121]], "relaxed_in": "r²SCAN", "starting_structure": "a measured one from the Crystallography Open Database"}, "values": {"infrared_active_lines": 21, "strongest_line_cm-1": 188, "its_intensity_km_per_mol": 1024, "total_intensity_km_per_mol": 3036, "highest_polar_longitudinal_frequency_cm-1": 334, "lines": [{"frequency_cm-1": 36, "symmetry": "B1u (∥ c)", "relative_intensity": 0, "raman_active": false, "kinetic_energy": "Tb 66%, S 24%"}, {"frequency_cm-1": 47, "symmetry": "Au", "relative_intensity": null, "raman_active": false, "kinetic_energy": "Tb 83%, S 17%"}, {"frequency_cm-1": 63, "symmetry": "B1g", "relative_intensity": null, "raman_active": true, "kinetic_energy": "Cu 37%, Tb 37%, S 15%"}, {"frequency_cm-1": 78, "symmetry": "B2g", "relative_intensity": null, "raman_active": true, "kinetic_energy": "Tb 95%"}, {"frequency_cm-1": 80, "symmetry": "B3u (∥ a)", "relative_intensity": 1, "raman_active": false, "kinetic_energy": "Cu 64%, Tb 21%"}, {"frequency_cm-1": 81, "symmetry": "Ag", "relative_intensity": null, "raman_active": true, "kinetic_energy": "Cu 49%, K 22%, S 19%"}, {"frequency_cm-1": 82, "symmetry": "B1g", "relative_intensity": null, "raman_active": true, "kinetic_energy": "Tb 54%, Cu 38%"}, {"frequency_cm-1": 84, "symmetry": "B3g", "relative_intensity": null, "raman_active": true, "kinetic_energy": "Tb 72%, K 23%"}, {"frequency_cm-1": 88, "symmetry": "B2u (∥ b)", "relative_intensity": 1, "raman_active": false, "kinetic_energy": "Tb 44%, Cu 35%, S 19%"}, {"frequency_cm-1": 94, "symmetry": "B1u (∥ c)", "relative_intensity": 7, "raman_active": false, "kinetic_energy": "K 67%, Tb 17%"}, {"frequency_cm-1": 101, "symmetry": "B3g", "relative_intensity": null, "raman_active": true, "kinetic_energy": "K 71%, Tb 21%"}, {"frequency_cm-1": 103, "symmetry": "B2u (∥ b)", "relative_intensity": 0, "raman_active": false, "kinetic_energy": "S 41%, Tb 36%, Cu 16%"}, {"frequency_cm-1": 110, "symmetry": "Ag", "relative_intensity": null, "raman_active": true, "kinetic_energy": "Tb 75%, Cu 17%"}, {"frequency_cm-1": 118, "symmetry": "B3u (∥ a)", "relative_intensity": 0, "raman_active": false, "kinetic_energy": "K 82%"}, {"frequency_cm-1": 119, "symmetry": "B1g", "relative_intensity": null, "raman_active": true, "kinetic_energy": "K 84%"}, {"frequency_cm-1": 119, "symmetry": "B3g", "relative_intensity": null, "raman_active": true, "kinetic_energy": "Cu 89%"}, {"frequency_cm-1": 125, "symmetry": "B1u (∥ c)", "relative_intensity": 2, "raman_active": false, "kinetic_energy": "Cu 73%, S 16%"}, {"frequency_cm-1": 127, "symmetry": "Ag", "relative_intensity": null, "raman_active": true, "kinetic_energy": "Tb 70%, Cu 17%"}, {"frequency_cm-1": 128, "symmetry": "B1u (∥ c)", "relative_intensity": 6, "raman_active": false, "kinetic_energy": "S 64%, Tb 19%, K 16%"}, {"frequency_cm-1": 132, "symmetry": "B3g", "relative_intensity": null, "raman_active": true, "kinetic_energy": "Tb 84%"}, {"frequency_cm-1": 135, "symmetry": "B2u (∥ b)", "relative_intensity": 7, "raman_active": false, "kinetic_energy": "S 58%, Tb 30%"}, {"frequency_cm-1": 144, "symmetry": "B2u (∥ b)", "relative_intensity": 2, "raman_active": false, "kinetic_energy": "K 80%"}, {"frequency_cm-1": 156, "symmetry": "Ag", "relative_intensity": null, "raman_active": true, "kinetic_energy": "K 63%, Tb 29%"}, {"frequency_cm-1": 187, "symmetry": "Au", "relative_intensity": null, "raman_active": false, "kinetic_energy": "S 84%, Tb 16%"}, {"frequency_cm-1": 188, "symmetry": "B3u (∥ a)", "relative_intensity": 100, "raman_active": false, "kinetic_energy": "S 80%, Tb 15%"}, {"frequency_cm-1": 216, "symmetry": "B1u (∥ c)", "relative_intensity": 33, "raman_active": false, "kinetic_energy": "S 79%, Tb 21%"}, {"frequency_cm-1": 222, "symmetry": "B2u (∥ b)", "relative_intensity": 69, "raman_active": false, "kinetic_energy": "S 76%"}, {"frequency_cm-1": 223, "symmetry": "B1g", "relative_intensity": null, "raman_active": true, "kinetic_energy": "S 89%"}, {"frequency_cm-1": 225, "symmetry": "B2g", "relative_intensity": null, "raman_active": true, "kinetic_energy": "S 95%"}, {"frequency_cm-1": 226, "symmetry": "Au", "relative_intensity": null, "raman_active": false, "kinetic_energy": "S 99%"}, {"frequency_cm-1": 226, "symmetry": "B3u (∥ a)", "relative_intensity": 3, "raman_active": false, "kinetic_energy": "S 96%"}, {"frequency_cm-1": 242, "symmetry": "B1u (∥ c)", "relative_intensity": 51, "raman_active": false, "kinetic_energy": "S 85%", "motion": "stretches Cu–S"}, {"frequency_cm-1": 243, "symmetry": "B3g", "relative_intensity": null, "raman_active": true, "kinetic_energy": "S 86%"}, {"frequency_cm-1": 244, "symmetry": "Ag", "relative_intensity": null, "raman_active": true, "kinetic_energy": "S 79%", "motion": "stretches Cu–S"}, {"frequency_cm-1": 250, "symmetry": "B3u (∥ a)", "relative_intensity": 1, "raman_active": false, "kinetic_energy": "S 88%", "motion": "stretches Cu–S"}, {"frequency_cm-1": 252, "symmetry": "B1g", "relative_intensity": null, "raman_active": true, "kinetic_energy": "S 88%", "motion": "stretches Cu–S"}, {"frequency_cm-1": 257, "symmetry": "B2u (∥ b)", "relative_intensity": 3, "raman_active": false, "kinetic_energy": "S 85%"}, {"frequency_cm-1": 259, "symmetry": "Ag", "relative_intensity": null, "raman_active": true, "kinetic_energy": "S 92%"}, {"frequency_cm-1": 260, "symmetry": "B1u (∥ c)", "relative_intensity": 6, "raman_active": false, "kinetic_energy": "S 99%"}, {"frequency_cm-1": 274, "symmetry": "B2u (∥ b)", "relative_intensity": 1, "raman_active": false, "kinetic_energy": "S 98%"}, {"frequency_cm-1": 299, "symmetry": "B3g", "relative_intensity": null, "raman_active": true, "kinetic_energy": "S 94%", "motion": "stretches Cu–S"}, {"frequency_cm-1": 310, "symmetry": "B3g", "relative_intensity": null, "raman_active": true, "kinetic_energy": "S 93%"}, {"frequency_cm-1": 315, "symmetry": "Ag", "relative_intensity": null, "raman_active": true, "kinetic_energy": "S 98%", "motion": "stretches Cu–S"}, {"frequency_cm-1": 327, "symmetry": "B1u (∥ c)", "relative_intensity": 0, "raman_active": false, "kinetic_energy": "S 98%"}, {"frequency_cm-1": 331, "symmetry": "B2u (∥ b)", "relative_intensity": 1, "raman_active": false, "kinetic_energy": "S 94%", "motion": "stretches Cu–S"}]}, "ground_state": {"method": "r²SCAN", "program": "our DFT code", "energy_above_hull_meV_per_atom": 0, "magnetic_order_without_4f_moments": "none"}, "notes_on_the_results": {"notes": ["The Born charges, as means over directions and each element's atoms, are 1.24 for K, 4.01 for Tb, 0.32 for Cu and −2.39 for S. A line's dipole needn't follow from the mean Born charges, since their principal values run from −3.58 to −1.28 for S."]}, "run_times": {"this_property": ["Our DFT code, r²SCAN DFPT Γ-point phonons, permittivity and Born charges with their ground state (16 atoms, 80 k-points, 320-point k-mesh for the field's response in a reduced basis): 13 min on 16 vCPUs (AMD EPYC)."]}}